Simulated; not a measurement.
{"formula": "NbAu2", "space_group": "P6/mmm", "property": "thermal expansion", "method": {"name": "the quasi-harmonic approximation to first order (Grüneisen's relation), by finite displacements in r²SCAN", "program": "The DFT code for the forces and stresses, with our own scripts for the phonons and their sums", "known_error": "In our test of r²SCAN on 24 metals, mostly elements, which left out unsettled results, the mean coefficient near 300 K was typically 10% from the measured one, and nine in ten were within 27%."}, "notes": ["Wavevectors q are in the reciprocal axes of the conventional cell.", "The values leave out spin–orbit coupling."], "caution": "Some of these results are doubtful; see the notes after them.", "structure": {"cell": {"a": 4.662, "c": 2.743}, "sites": [["Nb", "1a", 0, 0, 0], ["Au", "2d", "1/3", "2/3", 0.5]], "relaxed_in": "r²SCAN", "starting_structure": "a measured one from the Crystallography Open Database"}, "values": {"mean_linear_expansion_at_300_K_1e-6_per_K": null}, "ground_state": {"method": "r²SCAN", "program": "dft", "energy_above_hull_meV_per_atom": 0, "magnetic_order": "none"}, "notes_on_the_results": {"notes": ["There is no quasi-harmonic expansion, since the crystal is unstable near the volume that zero-point motion gives it, with an imaginary mode of 75i cm⁻¹ at q = (1/4, 1/4, 1/2), which has 99% of its kinetic energy on Nb.", "In its harmonic spectrum, by frozen waves, a mode at Γ or on the zone's boundary is too soft, beside the calculation's noise, to be sure of its frequency or that it's real.", "The remaining notes are on the crystal's structure and ground state.", "Learned potentials relaxed some other structures of this formula and put them higher, and DFT didn't calculate them, so one may still be lower."]}, "run_times": {"this_property": ["The learned potential PET-OMAD, relaxation, and quasi-harmonic phonons in supercells (3-atom unit cell): 55 s on 4 vCPUs (AMD EPYC).", "The learned potential PET-MAD, relaxation, and quasi-harmonic phonons in supercells (3-atom unit cell): 81 s on 4 vCPUs (AMD EPYC).", "The learned potential PET-OMat, relaxation, and quasi-harmonic phonons in supercells (3-atom unit cell): 56 s on 4 vCPUs (AMD EPYC).", "r²SCAN single point, 37 runs: from 6 s (3 atoms, 3,087 k-points) to 84 s (12 atoms, 128 k-points) on 4 vCPUs, summing to 15 min.", "r²SCAN single point, 41 runs (12 atoms): from 8 s (126 k-points) to 50 s (144 k-points) on 16 vCPUs, summing to 12 min.", "Together these used 4.4 vCPU-hours."]}}